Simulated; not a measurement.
{"formula": "BaMg3Ag2", "space_group": "P6/mmm", "property": "Bader charges", "method": {"name": "r²SCAN, with Bader's analysis of the density", "program": "our DFT code", "known_error": "In our tests on over 100 crystals, our DFT code's and VASP's mean charges of an element differed by 0.01 e in the median, and by about 0.3 e at most, in perchlorates, where our DFT code's match a calculation with all the electrons."}, "notes": ["Sites are numbered by element in the order of the structure's list, and are given only where an element's atoms differ by 0.05 e or more.", "A Bader charge is not an oxidation state: in a salt it's usually smaller, and in an alloy it also counts how the atoms share the space.", "Our own script averages the atoms' charges, and gives any maximum of the density on a bond between two like atoms of a non-metal or metalloid to those atoms.", "Electrons between the atoms, as in an electride, count as an atom's unless the density has a maximum there."], "values": {"mean_charges_e": {"Ba": 1.16, "Mg": 1.1, "Ag": -2.23}, "charges_of_unlike_sites_e": {"Mg1": 1.05, "Mg2": 1.12}, "mean_basin_volumes_Å3": {"Ba": 29.8, "Mg": 12.7, "Ag": 42.7}}, "structure": {"cell": {"a": 10.699, "c": 4.637}, "sites": [["Ba", "1a", 0, 0, 0], ["Ba", "2d", "1/3", "2/3", 0.5], ["Mg", "3f", 0.5, 0, 0], ["Mg", "6k", 0.3009, 0, 0.5], ["Ag", "6l", 0.1863, 0.3726, 0]], "relaxed_in": "r²SCAN", "starting_structure": "a calculated one from the Alexandria database"}, "ground_state": {"method": "r²SCAN", "program": "our DFT code", "energy_above_hull_meV_per_atom": 6, "magnetic_order": "none"}, "run_times": {"this_property": ["Our DFT code, r²SCAN single point with Bader charges (18 atoms, 275 k-points): 24 s on 16 vCPUs (Intel Xeon)."]}}